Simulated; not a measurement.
{"step": "Si–H + H in a bond of the channel → bare Si + H₂, in a cell of charge +1", "site": "a dangling bond on Si, backed by two Si and one O", "place": "0.7 Å into the Si from interface 2, Si(001) under SiO₂", "stack": "SiO₂ on Si(001) (model 3)", "series": ["H that takes the H off one passivated site (at H111, a dangling bond on Si, backed by two Si and one O) in a stack of SiO₂ on Si(001) (model 3), by that H", "the step X–H + H in a bond of the channel → bare X + H₂, in a cell of charge +1 (X is the site's own atom), at the dangling bonds in a stack of SiO₂ on Si(001) (model 3)", "X–H + H in a bond of the channel → bare X + H₂, in a cell of charge +1 (X is the site's own atom), at the dangling bond that H111 leaves in a stack of SiO₂ on Si(001) (model 3), and in stacks of the same bonding, by the channel's share of Ge"], "model": "The clean cell has 208 atoms and is 10.9 × 10.9 Å in the plane. It repeats 18 Å of Si and 12 Å of amorphous SiO₂, with no vacuum. In the plane the Si has r²SCAN's lattice constant (a = 5.444 Å). The film is one small, fully bonded network of about 2.2 g/cm³, which stands in for the glass. The channel's atoms with one, two and three bonds to O number 2, 5 and 2 at interface 1, and 2, 5 and 0 at interface 2. The cell is one of 48 networks that were annealed by switching bonds under a model of springs, with six H atoms on chosen sorts of site. The learned potential PET-MAD relaxed the lowest, and r²SCAN chose among eight for a low energy, a clean gap, a small field in the channel and a usual density. The cell was aged until 47 anneals and pushes with PET-MAD proposed nothing that r²SCAN put 0.01 eV lower. r²SCAN then relaxed its atoms and its period. A real interface has many local structures, and this is only one. The disorder of so small a cell leaves a built-in field of about 0.5 V/nm in the film, in HSE06, which shifts its levels with depth.", "method": "Plane-wave PAW DFT in our DFT code, with waves that fade out about a cutoff of 510 eV and end at 561, the one k-point (¼, ¼, ¼) and 0.01 eV of Gaussian smearing. A model of springs sketched routes for this step, with its possible partners and the sides from which they meet. A learned potential followed those, and proposed 4 routes. The meta-GGA r²SCAN took a single point at each one's top, and relaxed the ends of each, with all atoms free in a fixed lattice. It ran a climbing-image nudged elastic band of five inner images on 3 of them, and the one with about the lowest top is given, with a preference for the named bonds and for low ends. The screened hybrid HSE06 then relaxed that route's ends and band again. The values in the double range-separated hybrid HISS are single points on HSE06's structures. A charge's periodic images are removed by this study's own solution of Komsa and Pasquarello's model for layered dielectrics. A band edge is the bulk's in the same functional, lined up by the potential in its layer. Every functional's start, top and end were solved with a search for lower electronic states. This is one step at one site of one model, and another mechanism can be lower. The energies have no vibrations, tunnelling or temperature.", "known_errors": "Against 10 measured activation energies of H₂'s reaction with dangling bonds and of the H's loss, with zero-point terms, HSE06 was 0.35 eV off on average (16% of their size). That missed our marks, but beat predicting no change between like cases. The others' mean misses were: HISS 0.36 eV (17%), r²SCAN 0.39 eV (18%). At the Si and Ge of a channel, its barriers counted from H₂ in the gas were on average 0.33 eV too low (21%), and its energies to free an H atom 0.48 eV too high (18%). Some of the measured barriers count from H₂ dissolved in the oxide, which could move that first error by 0.1 eV (6%) either way. Those are all in Si, SiGe, SiC or SiO₂, and no other material's, passivant's or step's energy was checked. This stack's HSE06 barrier for holes from Si into amorphous SiO₂, as a mean over its interfaces, is 0.69 eV (15%) under the median of 4 laboratories' measurements. This stack's HSE06 barrier for electrons from the valence edge of Si into amorphous SiO₂, as a mean over its interfaces, is 0.55 eV (13%) under the median of 2 laboratories' measurements. In 162 cases drawn at random, a wider search from another seed found a top over 0.1 eV lower in r²SCAN for 11, by up to 1.05 eV (65% of its barrier). In 124 cases, VASP's r²SCAN barrier on the same structures differed by 0.01 eV on average (0.9%). A site alone was relaxed once from the clean stack's structure, with no search for lower forms. ", "notes": ["In HSE06 and r²SCAN the end's H₂ is stretched, so it is bound to the site and not free."], "conventions": "The reaction energy is the end's less the start's. Each is this route's own local minimum, with the reactants or the products side by side, and their lowest form can lie well under it. Atoms keep their numbers in the clean stack, but for added ones and the site's own H, which follow those, and z runs across the layers. Each near atom is given in one periodic image, so a bond may cross the cell's edge. An IAO charge is an atom's charge in our DFT code's intrinsic atomic orbitals. This thin cell's gap is wider than the bulk's, so it can hold a carrier on atoms that it would leave in a thick layer.", "bonds_in_HSE06": {"broken": ["Si1–H209", "Si2–H210", "Si12–H210"], "formed": ["Si2–Si12", "H209–H210"]}, "barrier_eV": {"HSE06": 1.1, "HISS": 1.35, "r²SCAN": 1.0}, "reverse_barrier_eV": {"HSE06": 0.73, "HISS": 0.9, "r²SCAN": 0.57}, "reaction_energy_eV": {"HSE06": 0.38, "HISS": 0.45, "r²SCAN": 0.43}, "eV over the neutral dangling bond alone, H₂ in the gas and a hole at the valence edge of Si": {"start": {"HSE06": -0.47, "HISS": -0.72, "r²SCAN": -0.25}, "top": {"HSE06": 0.64, "HISS": 0.63, "r²SCAN": 0.75}, "end": {"HSE06": -0.09, "HISS": -0.26, "r²SCAN": 0.18}}, "agreement_of_the_functionals": {"spread_of_the_barrier": "0.35 eV, or 32% of HSE06's barrier", "all_give_the_reaction_energy_one_sign": true}, "paths": {"HSE06": {"distance_along_it_angstrom": [0.0, 1.1, 2.07, 3.16, 4.39, 5.3, 6.35], "uncorrected_energy_eV": [0.0, 0.19, 1.1, 0.65, 0.36, 0.44, 0.36], "lengths_angstrom": {"Si1–H209": [1.47, 1.47, 1.66, 2.13, 1.95, 2.17, 1.85], "Si2–Si12": [3.11, 2.98, 2.56, 2.4, 2.38, 2.38, 2.38], "Si2–H210": [1.63, 1.65, 2.02, 2.74, 3.39, 3.27, 2.91], "Si12–H210": [1.63, 1.64, 1.89, 2.58, 3.6, 3.47, 3.62], "H209–H210": [2.87, 2.06, 1.02, 0.76, 0.79, 0.76, 0.79]}}, "r²SCAN": {"distance_along_it_angstrom": [0.0, 0.99, 2.06, 2.85, 3.91, 4.7, 5.6], "uncorrected_energy_eV": [0.0, 0.14, 1.0, 0.78, 0.51, 0.46, 0.41], "lengths_angstrom": {"Si1–H209": [1.47, 1.47, 1.65, 2.05, 2.64, 2.47, 1.92], "Si2–Si12": [3.12, 3.01, 2.54, 2.42, 2.39, 2.38, 2.38], "Si2–H210": [1.63, 1.64, 2.03, 2.45, 2.84, 2.82, 2.96], "Si12–H210": [1.63, 1.64, 1.89, 2.31, 2.72, 3.19, 3.63], "H209–H210": [2.86, 2.18, 1.03, 0.77, 0.74, 0.75, 0.78]}}}, "hydrogen's_vibrations_in_r²SCAN": {"moving_atoms_with_all_others_held": ["H209", "H210"], "harmonic_modes_per_cm": {"start": [627, 680, 767, 850, 1774, 2262], "top": ["523i", 596, 793, 933, 980, 1429], "end": [255, 452, 534, 806, 895, 3845]}, "zero_point_energy_to_add_eV": {"barrier": {"H": -0.138, "D": -0.098}, "reverse_barrier": {"H": -0.128, "D": -0.09}, "reaction_energy": {"H": -0.011, "D": -0.008}}}, "rates": {"about": "Estimates as (kT/h) exp(−barrier/kT), with any zero-point term above, and with no entropy or tunnelling. They are for atoms that already lie as at that end, so the supply of a reactant isn't in them. A barrier under 0.15 eV has none, nor has a path with no top between its ends, or an end that is held or that lies over a dip. The isotope ratio is from the harmonic partition functions of the modes above. An error of 0.1 eV is a factor of 18 at 125 °C, and of 6 at 400 °C.", "forward at 125 °C": {"log10_per_second": {"HSE06": 0.7, "HISS": -2.4, "r²SCAN": 2.0}, "spread_in_decades": 4.4, "rate_over_that_with_D_for_every_moving_H": 3.4}, "forward at 400 °C": {"log10_per_second": {"HSE06": 5.9, "HISS": 4.1, "r²SCAN": 6.7}, "spread_in_decades": 2.6, "rate_over_that_with_D_for_every_moving_H": 2.1}, "reverse at 125 °C": {"log10_per_second": {"HSE06": 5.3, "HISS": 3.1, "r²SCAN": 7.3}, "spread_in_decades": 4.2, "rate_over_that_with_D_for_every_moving_H": 4.1}, "reverse at 400 °C": {"log10_per_second": {"HSE06": 8.6, "HISS": 7.4, "r²SCAN": 9.8}, "spread_in_decades": 2.4, "rate_over_that_with_D_for_every_moving_H": 2.6}}, "electrons_in_HSE06": {"gap of Si, eV": 1.13, "start": {"iao_charges": {"H209": -0.12, "H210": -0.16, "Si1": 0.71, "Si2": 1.26, "Si12": 0.12}, "localised orbitals over the valence edge of Si": [{"eV": 1.03, "spin": "both", "filling": 0.0, "largest_shares": {"Si12": 0.14, "H210": 0.07, "Si2": 0.06, "Si3": 0.04}}]}, "top": {"iao_charges": {"H209": -0.1, "H210": 0.06, "Si1": 0.78, "Si2": 1.1, "Si12": -0.11}, "localised orbitals over the valence edge of Si": [{"eV": 0.79, "spin": "both", "filling": 0.0, "largest_shares": {"H210": 0.12, "Si12": 0.1, "Si1": 0.1, "Si20": 0.09}}]}, "end": {"iao_charges": {"H209": 0.06, "H210": 0.11, "Si1": 0.84, "Si2": 1.04, "Si12": -0.17}, "localised orbitals over the valence edge of Si": [{"eV": 1.31, "spin": "both", "filling": 0.0, "largest_shares": {"Si1": 0.16, "Si19": 0.05, "Si10": 0.04, "Si28": 0.03}}]}}, "ends_in_HSE06": {"start": [{"atom": "H209", "bonds_angstrom": {"Si1": 1.469}}, {"atom": "H210", "bonds_angstrom": {"Si12": 1.628, "Si2": 1.631}, "bond_angles_degrees": [145.6]}, {"atom": "Si1", "bonds_angstrom": {"H209": 1.469, "O154": 1.633, "Si9": 2.335, "Si10": 2.344}, "bond_angles_degrees": [103.1, 105.1, 107.8, 109.4, 115.8, 116.1]}, {"atom": "Si2", "bonds_angstrom": {"O187": 1.61, "O175": 1.616, "H210": 1.631, "Si13": 2.285}, "bond_angles_degrees": [100.1, 101.3, 105.2, 110.2, 111.7, 125.9]}, {"atom": "Si12", "bonds_angstrom": {"H210": 1.628, "Si17": 2.366, "Si20": 2.377, "Si3": 2.39}, "bond_angles_degrees": [99.3, 100.9, 106.3, 112.7, 113.2, 123.5]}], "end": [{"atom": "H209", "bonds_angstrom": {"H210": 0.786}}, {"atom": "H210", "bonds_angstrom": {"H209": 0.786}}, {"atom": "Si1", "bonds_angstrom": {"O154": 1.598, "Si9": 2.317, "Si10": 2.325}, "bond_angles_degrees": [112.0, 117.4, 124.4]}, {"atom": "Si2", "bonds_angstrom": {"O175": 1.644, "O187": 1.672, "Si13": 2.33, "Si12": 2.38}, "bond_angles_degrees": [100.1, 105.4, 106.0, 111.5, 116.0, 118.2]}, {"atom": "Si12", "bonds_angstrom": {"Si2": 2.38, "Si17": 2.385, "Si3": 2.392, "Si20": 2.404}, "bond_angles_degrees": [101.3, 103.2, 105.6, 112.3, 115.9, 116.2]}]}, "near_atoms_in_HSE06_angstrom": {"start": {"H210": [0.79, 0.85, 0.09], "H209": [-0.57, -1.38, -1.08], "Si12": [0.14, 1.88, 1.15], "Si2": [2.17, 0.15, -0.44], "O187": [1.6, -0.98, -1.43], "Si1": [-1.18, -2.39, -0.2], "Si17": [-1.08, 0.35, 2.48], "Si9": [-2.48, -1.1, 1.25], "O175": [2.8, 1.37, -1.29], "O156": [-3.04, 0.59, -1.3], "Si3": [-0.89, 3.46, -0.32], "Si13": [3.23, -1.0, 1.23], "Si133": [1.64, -1.17, -3.06], "O160": [-1.64, 2.82, -1.63], "O207": [-1.35, 0.83, -3.27], "O154": [-1.98, -3.46, -1.13], "Si139": [-2.43, 1.62, -2.37], "O178": [0.15, -1.3, -3.64], "Si10": [0.33, -3.68, 1.05], "Si6": [-3.98, 0.07, -0.08], "Si20": [1.77, 3.09, 2.39], "O181": [2.36, 0.19, -3.57], "Si128": [3.04, 1.52, -2.92], "Si142": [-0.96, -0.33, -4.32], "O205": [0.31, 4.49, -0.76], "Si5": [4.76, -2.17, -0.15], "Si129": [-2.85, -3.98, -2.39]}, "top, those over 0.1 Å from the start": {"H210": [0.0, 0.0, 0.0], "H209": [-0.42, -0.87, -0.33], "Si12": [0.24, 1.63, 0.93], "Si2": [1.97, 0.26, -0.37], "Si1": [-1.16, -2.33, -0.02], "Si9": [-2.56, -1.09, 1.33], "O175": [2.66, 1.43, -1.27], "O154": [-1.71, -3.05, -1.35], "Si20": [1.76, 2.99, 2.31], "Si129": [-2.7, -3.81, -2.4]}, "end, those over 0.1 Å from the start": {"H210": [-0.4, -1.24, -1.06], "H209": [-1.17, -1.06, -1.0], "Si12": [0.33, 1.69, 0.94], "Si2": [1.89, 0.38, -0.29], "O187": [1.3, -0.78, -1.33], "Si1": [-1.32, -2.57, 0.05], "Si17": [-0.99, 0.37, 2.42], "Si9": [-2.53, -1.07, 1.34], "O175": [2.72, 1.44, -1.24], "O156": [-2.96, 0.51, -1.3], "Si3": [-0.84, 3.37, -0.31], "Si13": [3.18, -0.95, 1.12], "Si133": [1.51, -1.08, -2.93], "O207": [-1.42, 0.89, -3.35], "O154": [-1.92, -3.38, -1.19], "O178": [0.04, -1.28, -3.57], "O181": [2.24, 0.24, -3.5], "Si128": [2.97, 1.55, -2.84]}}, "other_routes_in_r²SCAN": ["Its top lies 0.05 eV over the given one's.", "Its top lies 0.06 eV over the given one's."], "run_times": ["r²SCAN relaxation in our DFT code (208 atoms): 37 s on 16 vCPUs (AMD EPYC).", "r²SCAN single point with a search for lower states in our DFT code, 5 runs (207 to 209 atoms): 67 to 135 s each on 16 vCPUs (AMD EPYC, AMD EPYC 9755, Intel Xeon).", "sketches of the reaction's routes from a model of springs: 5 s on 2 vCPUs (AMD EPYC).", "searches for saddles and their ends with a learned potential, and not DFT (209 atoms): 52 s on one shared H100.", "r²SCAN single point in our DFT code, 4 runs (209 atoms): 23 to 97 s each on 16 vCPUs (AMD EPYC 9755, AMD EPYC 9R45, Intel Xeon).", "r²SCAN relaxation of a reaction's end in our DFT code, 9 runs (207 to 209 atoms): 47 to 283 s each on 16 vCPUs (AMD EPYC, AMD EPYC 9R45, Intel Xeon, Intel Xeon 6975P-C).", "r²SCAN elastic band in our DFT code, 3 runs (209 atoms): 609 to 1,156 s each on 16 vCPUs (AMD EPYC, AMD EPYC 9755, Intel Xeon).", "HSE06 relaxation in our DFT code (208 atoms): 17 s on one H200.", "HSE06 single point with a search for lower states in our DFT code, 2 runs (207 to 208 atoms): 24 to 27 s each on one H200.", "HSE06 relaxation of a reaction's end in our DFT code, 2 runs (209 atoms): 284 to 323 s each on 16 vCPUs (AMD EPYC).", "HSE06 elastic band in our DFT code (209 atoms): 8,527 s on 16 vCPUs (Intel Xeon).", "HSE06 single point with a search for lower states in our DFT code, 3 runs (209 atoms): 807 to 1,093 s each on 16 vCPUs (AMD EPYC, Intel Xeon).", "HSE06 relaxation of a reaction's end in our DFT code (207 atoms): 18 s on one H200.", "HISS single point with a search for lower states in our DFT code, 3 runs (209 atoms): 988 to 1,116 s each on 16 vCPUs (Intel Xeon, Intel Xeon 6975P-C).", "HISS single point with a search for lower states in our DFT code, 2 runs (207 to 208 atoms): 38 to 50 s each on one H200.", "r²SCAN displacements of hydrogen in our DFT code, 3 runs (209 atoms): 236 to 502 s each on 16 vCPUs (AMD EPYC, Intel Xeon)."]}